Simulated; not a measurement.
{"formula": "Pd3PtTe8", "space_group": "C2/m", "property": "one free layer's structure and bands, and the energy to peel it off the crystal", "method": {"name": "r²SCAN+rVV10, with HSE06 for the gap that is marked so", "program": "dft", "known_error": "In our tests its exfoliation energies lay within the wide scatter of measurements for three crystals and 35% under the one measurement for a fourth, the gaps of 11 monolayers were on average a fifth narrower than tunnelling spectra give on a substrate (which itself narrows them), and the ionisation energies of three dichalcogenides were within 0.15 eV of the usual values on a substrate, so that with the narrow gaps their affinities came out 0.4 to 0.6 eV too large, while wide-gap BN's ionisation energy was 1.5 eV too small. Those tests were all without HSE06."}, "notes": ["Energies are for each Å² that the layer has in the crystal.", "The layer's other figures leave out spin–orbit coupling.", "The shortest contact between the crystal's layers is Te–Te.", "The layer was relaxed with about 14 Å of vacuum between its images, keeping its symmetry, and wasn't tested for distortions or unstable vibrations. Its cell is converged to about 0.3% by its stress, with any steps made between relaxations in fixed cells.", "The space group and the ground state are the bulk crystal's, as are the sizes of the errors in the later notes, though their warnings about the method hold for the layer too."], "caution": "Some of these results are doubtful; see the notes after them.", "structure": {"free_layer": {"layer_group_in_its_standard_setting": "p-3m1", "cell": {"a": 7.92, "b": 7.92, "gamma": 120.0}, "columns": ["element", "x", "y", "height_Å"], "atoms": [["Pd", 0.0, 0.5, 0.0], ["Pd", 0.5, 0.0, 0.0], ["Pd", 0.5, 0.5, 0.0], ["Pt", 0.0, 0.0, 0.0], ["Te", 0.3324, 0.1662, -1.404], ["Te", 0.8338, 0.1662, -1.404], ["Te", 0.8338, 0.6676, -1.404], ["Te", 0.3333, 0.6667, -1.4], ["Te", 0.6667, 0.3333, 1.4], ["Te", 0.1662, 0.3324, 1.404], ["Te", 0.1662, 0.8338, 1.404], ["Te", 0.6676, 0.8338, 1.404]], "relaxed_in": "r²SCAN+rVV10"}, "bulk_crystal": {"cell": {"a": 10.38, "b": 8.097, "c": 8.725, "beta": 126.49}, "sites": [["Pd", "2a", 0, 0, 0], ["Pd", "4f", 0.25, 0.25, 0.5], ["Pt", "2b", 0, 0.5, 0], ["Te", "4i", 0.0331, 0, 0.3322], ["Te", "4i", 0.4629, 0, 0.668], ["Te", "8j", 0.2155, 0.2514, 0.1645]], "relaxed_in": "r²SCAN+rVV10", "starting_structure": "a calculated one from the Alexandria database"}}, "values": {"exfoliation_energy_meV_per_Å2": 36.2, "exfoliation_energy_meV_per_atom": 171, "layer_band_gap_eV": 0.25, "layer_gap_is_direct": false, "layer_least_direct_gap_eV": 0.82, "layer_valence_top_at": "Γ", "layer_conduction_bottom_at": "M", "layer_band_gap_hse06_eV": 0.46, "layer_band_gap_with_spin_orbit_eV": 0.0, "layer_ionisation_energy_eV": 4.77, "layer_electron_affinity_eV": 4.52, "layer_magnetic_order": "none", "layer_thickness_between_outermost_nuclei_Å": 2.81, "layer_strain_when_freed_percent": -2.2, "layer_spacing_in_the_crystal_Å": 5.19, "shortest_contact_between_layers_Å": 3.35}, "ground_state": {"method": "r²SCAN+rVV10", "program": "dft", "energy_above_hull_meV_per_atom": 1, "magnetic_order": "none"}, "notes_on_the_results": {"notes": ["Where the edges lie is less sure than the gap, since other valleys may come close.", "In HSE06, by the DFT code, at the same positions and without spin–orbit coupling, the layer's gap is 0.46 eV, indirect by 0.62 eV. The crystal's gap in HSE06 is zero.", "In the DFT code's r²SCAN+rVV10, the layer's gap is none, or under 0.05 eV, with spin–orbit coupling and 0.25 eV without. The coupling may have inverted the bands, which wasn't tested."]}, "run_times": {"this_property": ["r²SCAN+rVV10 single point, 14 runs (12 atoms): from 11 s (49 k-points, cell with vacuum) to 51 s (637 k-points) on 16 vCPUs (AMD EPYC), summing to 8.2 min.", "r²SCAN+rVV10 single point, 2 runs (12 atoms, cell with vacuum): 9 s (16 k-points) and 15 s (36 k-points) on 4 vCPUs (AMD EPYC).", "r²SCAN+rVV10 relaxation in a fixed cell, 5 runs (12 atoms, 49 k-points, cell with vacuum): from 16 s (4 steps) to 22 s (5 steps) on 16 vCPUs (AMD EPYC), summing to 92 s.", "r²SCAN+rVV10 single point with band energies, 6 runs (12 atoms, 16 k-points, cell with vacuum): from 15 s (bands at 46 k-points) to 75 s (bands at 66 k-points) on 16 vCPUs, summing to 3.1 min.", "HSE06 single point with band energies (12 atoms, 18 k-points, bands at 4 k-points, cell with vacuum): 44 s on 32 vCPUs (AMD EPYC).", "HSE06 single point with band energies (12 atoms, 48 k-points, bands at 9 k-points): 53 s on 16 vCPUs (AMD EPYC).", "HSE06 single point (12 atoms, 18 k-points, cell with vacuum): 30 s on 32 vCPUs (AMD EPYC).", "HSE06 single point (12 atoms, 48 k-points): 21 s on 16 vCPUs (AMD EPYC).", "r²SCAN+rVV10+SOC single point with band energies (12 atoms, 36 k-points, bands at 10 k-points, cell with vacuum): 32 s on 16 vCPUs (AMD EPYC).", "Together these used 4.6 vCPU-hours."]}}